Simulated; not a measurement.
{"formula": "Sc5Ru6Si", "space_group": "Immm", "property": "relaxed structure and formation energy", "method": {"name": "r²SCAN", "program": "dft", "known_error": "On alloys and other crystals with few anions or none in our tests, it missed measured formation enthalpies by 0.05 eV per atom and volumes by 1.5% on average. Its competing phases and elements may have used any of our builds. Put on one zero, their energies agreed within 0.13 meV per atom in nine of ten, but about one magnetic run in fifty ended in another state."}, "notes": ["A learned potential took the relaxation's first steps, and DFT finished it. No distortion of lower symmetry was looked for, except any that an order of spins or orbitals brings, so the crystal may be unstable against one.", "The hull is built from a list of measured and predicted phases of these elements, in the same method. Most of those were relaxed by a learned potential and then loosely by DFT, which in a few left the potential's cell as it was.", "In our tests the cohesive energies of 22 transition metals missed by 0.4 eV per atom on average, and a compound carries its elements' errors in proportion.", "The states at the Fermi level are averaged over about 0.1 eV.", "A label such as Sc1 counts that element's sites, in the structure's order.", "The formation energy is relative to hcp Sc (ferromagnetic in r²SCAN, unlike the real metal; the moments lower that metal by about 40 meV per Sc atom), hcp Ru and diamond Si.", "Our list of phases has no other structure of this formula, so none was compared."], "values": {"formation_energy_eV_per_atom": -0.604, "energy_above_hull_meV_per_atom": 19, "cohesive_energy_eV_per_atom": 5.82, "band_gap_eV": 0.0, "states_at_fermi_level_per_eV_per_atom": 0.52, "unenhanced_sommerfeld_coefficient_mJ_per_K2_per_mol_of_atoms": 1.23, "density_g_per_cm3": 7.66, "volume_Å3_per_atom": 15.52, "magnetic_order": "none", "dimensions_of_bonding": 3, "is_polar": false, "nearest_neighbours_Å": {"Ru–Si": 2.62, "Sc–Ru": 2.63}, "neighbours": {"Sc1": "8 Ru (4 at 2.68 and 4 at 2.77 Å), 4 Sc at 3.14 Å and 2 Si at 3.16 Å", "Sc2": "8 Ru (2 at 2.63, 4 at 2.70 and 2 at 2.87 Å), 2 Si at 3.10 Å and 4 Sc (2 at 3.16 and 2 at 3.17 Å)", "Sc3": "8 Ru (4 at 2.75, 2 at 2.76 and 2 at 2.78 Å) and 6 Sc (2 at 3.14, 2 at 3.16 and 2 at 3.17 Å)", "Ru1": "6 Sc (2 at 2.63, 2 at 2.77 and 2 at 2.78 Å), 2 Si at 2.67 Å and 5 Ru (1 at 2.99 and 4 at 3.07 Å)", "Ru2": "1 Si at 2.62 Å, 7 Sc at 2.68 to 2.87 Å and 3 Ru (1 at 3.06 and 2 at 3.07 Å)", "Si": "8 Ru (4 at 2.62 and 4 at 2.67 Å) and 6 Sc (4 at 3.10 and 2 at 3.16 Å)"}, "lowest_mixture_of_other_formulas": [{"formula": "ScRu", "space_group": "Pm-3m", "share_of_atoms": 0.5, "formation_energy_eV_per_atom": -0.559, "structure_is_from": "the Materials Project"}, {"formula": "ScRu2", "space_group": "P6_3/mmc", "share_of_atoms": 0.25, "formation_energy_eV_per_atom": -0.404, "structure_is_from": "the Materials Project"}, {"formula": "ScRuSi", "space_group": "P-62m", "share_of_atoms": 0.25, "formation_energy_eV_per_atom": -0.969, "structure_is_from": "the Materials Project"}], "energy_above_that_mixture_meV_per_atom": 19}, "structure": {"cell": {"a": 4.437, "b": 6.314, "c": 13.298}, "sites": [["Sc", "2a", 0, 0, 0], ["Sc", "4i", 0, 0, 0.3375], ["Sc", "4j", 0.5, 0, 0.1675], ["Ru", "4h", 0, 0.2366, 0.5], ["Ru", "8l", 0, 0.2573, 0.16], ["Si", "2d", 0.5, 0, 0.5]], "relaxed_in": "r²SCAN", "before_relaxation": {"source": "a calculated one from the Alexandria database", "space_group": "Immm", "cell": {"a": 4.448, "b": 6.388, "c": 13.347}, "sites": [["Sc", "2a", 0, 0, 0], ["Sc", "4i", 0, 0, 0.3366], ["Sc", "4j", 0.5, 0, 0.1672], ["Ru", "4h", 0, 0.2359, 0.5], ["Ru", "8l", 0, 0.2574, 0.16], ["Si", "2d", 0.5, 0, 0.5]]}}, "notes_on_the_results": {"notes": ["The relaxed crystal is itself among the listed phases, one from Alexandria.", "No lower state came from starting with parallel or opposed spins."]}, "run_times": {"relaxation_and_ground_state": ["The learned potential PET-MAD, first guess at the structure, which DFT may not use (12 atoms): 12 s on 4 vCPUs (Intel Xeon).", "r²SCAN single point, 9 runs (12 atoms): from 17 s (48 k-points, spin-polarised) to 37 s (200 k-points, spin-polarised, light settings) on 4 vCPUs (AMD EPYC), summing to 4.2 min.", "r²SCAN single point, 2 runs (spin-polarised, light settings): 10 s (12 atoms, 200 k-points) and 19 s (24 atoms, 100 k-points) on 16 vCPUs (AMD EPYC).", "r²SCAN relaxation, 2 runs (12 atoms): 11 s (192 k-points, 6 steps) and 16 s (480 k-points, 4 steps) on 16 vCPUs (AMD EPYC).", "r²SCAN single point with band energies (12 atoms, 243 k-points, bands at 220 k-points): 15 s on 16 vCPUs (AMD EPYC).", "Together these used 36 vCPU-minutes."]}}